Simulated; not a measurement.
{"formula": "AgSO3", "space_group": "P2_1/c", "property": "infrared spectrum", "method": {"name": "r²SCAN, from the harmonic vibrations at Γ and the Born charges", "program": "dft", "known_error": "In our tests of r²SCAN on 200 measured infrared and Raman lines of 41 crystals, half of the frequencies were within 1.6% and nine in ten within 7%, soft ones worst, but no intensity was compared with a measurement."}, "notes": ["By symmetry, the optical modes are 15Ag + 15Bg, seen in Raman spectra alone; and 14Au + 13Bu, seen in infrared spectra alone.", "Only a few kinds of bond are examined in naming a mode's motion, so it may also stretch others.", "The lines are at their harmonic, transverse frequencies. Stability away from Γ wasn't calculated. Intensities are areas, averaged over directions and for a mole of the formula as it's written. A relative one has the largest as 100, and is null where symmetry forbids the line. Brackets give the direction of the field that is absorbed. Only the main shares of the kinetic energy are given.", "The remaining notes are on the crystal's structure and ground state.", "r²SCAN puts Cu's and Ag's filled d levels too high, so such a compound's gap is typically 0.8 to 1.5 eV too narrow, and can close."], "caution": "Some of these results are doubtful; see the notes after them.", "structure": {"cell": {"a": 5.707, "b": 6.04, "c": 10.19, "beta": 119.96}, "sites": [["Ag", "4e", 0.1984, 0.1162, 0.2559], ["S", "4e", 0.1527, 0.6215, 0.0663], ["O", "4e", 0.0068, 0.7798, 0.1092], ["O", "4e", 0.2373, 0.7116, 0.9638], ["O", "4e", 0.3629, 0.4958, 0.1937]], "relaxed_in": "r²SCAN", "starting_structure": "a calculated one from the Alexandria database"}, "values": {"infrared_active_lines": 27, "strongest_line_cm-1": 1212, "its_intensity_km_per_mol": 538, "total_intensity_km_per_mol": 2190, "highest_polar_longitudinal_frequency_cm-1": 1270, "lines": [{"frequency_cm-1": 35, "symmetry": "Au (∥ b)", "relative_intensity": 0, "raman_active": false, "kinetic_energy": "Ag 61%, O 22%, S 17%"}, {"frequency_cm-1": 35, "symmetry": "Bg", "relative_intensity": null, "raman_active": true, "kinetic_energy": "Ag 59%, O 35%"}, {"frequency_cm-1": 41, "symmetry": "Bu (⊥ b)", "relative_intensity": 0, "raman_active": false, "kinetic_energy": "Ag 61%, O 22%, S 17%"}, {"frequency_cm-1": 42, "symmetry": "Ag", "relative_intensity": null, "raman_active": true, "kinetic_energy": "Ag 60%, O 33%"}, {"frequency_cm-1": 51, "symmetry": "Au (∥ b)", "relative_intensity": 0, "raman_active": false, "kinetic_energy": "Ag 86%"}, {"frequency_cm-1": 56, "symmetry": "Ag", "relative_intensity": null, "raman_active": true, "kinetic_energy": "Ag 92%"}, {"frequency_cm-1": 66, "symmetry": "Bg", "relative_intensity": null, "raman_active": true, "kinetic_energy": "Ag 86%"}, {"frequency_cm-1": 69, "symmetry": "Ag", "relative_intensity": null, "raman_active": true, "kinetic_energy": "Ag 60%, O 30%"}, {"frequency_cm-1": 72, "symmetry": "Ag", "relative_intensity": null, "raman_active": true, "kinetic_energy": "Ag 53%, O 39%"}, {"frequency_cm-1": 73, "symmetry": "Bg", "relative_intensity": null, "raman_active": true, "kinetic_energy": "Ag 75%, O 22%"}, {"frequency_cm-1": 85, "symmetry": "Au (∥ b)", "relative_intensity": 5, "raman_active": false, "kinetic_energy": "Ag 42%, O 39%, S 19%"}, {"frequency_cm-1": 92, "symmetry": "Bg", "relative_intensity": null, "raman_active": true, "kinetic_energy": "O 74%, S 18%", "motion": "shifts SO₃ groups"}, {"frequency_cm-1": 93, "symmetry": "Bu (⊥ b)", "relative_intensity": 4, "raman_active": false, "kinetic_energy": "O 38%, Ag 37%, S 25%", "motion": "shifts SO₃ groups"}, {"frequency_cm-1": 101, "symmetry": "Bu (⊥ b)", "relative_intensity": 4, "raman_active": false, "kinetic_energy": "O 47%, Ag 34%, S 19%"}, {"frequency_cm-1": 104, "symmetry": "Ag", "relative_intensity": null, "raman_active": true, "kinetic_energy": "O 96%", "motion": "turns SO₃ groups"}, {"frequency_cm-1": 108, "symmetry": "Au (∥ b)", "relative_intensity": 0, "raman_active": false, "kinetic_energy": "O 68%, S 23%"}, {"frequency_cm-1": 115, "symmetry": "Bg", "relative_intensity": null, "raman_active": true, "kinetic_energy": "O 64%, Ag 35%", "motion": "turns SO₃ groups"}, {"frequency_cm-1": 122, "symmetry": "Bu (⊥ b)", "relative_intensity": 4, "raman_active": false, "kinetic_energy": "O 62%, Ag 25%"}, {"frequency_cm-1": 130, "symmetry": "Au (∥ b)", "relative_intensity": 0, "raman_active": false, "kinetic_energy": "O 43%, Ag 32%, S 25%"}, {"frequency_cm-1": 132, "symmetry": "Ag", "relative_intensity": null, "raman_active": true, "kinetic_energy": "O 58%, Ag 31%"}, {"frequency_cm-1": 143, "symmetry": "Bg", "relative_intensity": null, "raman_active": true, "kinetic_energy": "O 53%, Ag 34%"}, {"frequency_cm-1": 146, "symmetry": "Au (∥ b)", "relative_intensity": 0, "raman_active": false, "kinetic_energy": "O 78%, S 19%"}, {"frequency_cm-1": 151, "symmetry": "Bu (⊥ b)", "relative_intensity": 3, "raman_active": false, "kinetic_energy": "O 66%, Ag 23%", "motion": "turns SO₃ groups"}, {"frequency_cm-1": 212, "symmetry": "Bu (⊥ b)", "relative_intensity": 5, "raman_active": false, "kinetic_energy": "O 93%", "motion": "turns SO₃ groups"}, {"frequency_cm-1": 213, "symmetry": "Au (∥ b)", "relative_intensity": 2, "raman_active": false, "kinetic_energy": "O 91%", "motion": "turns SO₃ groups"}, {"frequency_cm-1": 233, "symmetry": "Au (∥ b)", "relative_intensity": 0, "raman_active": false, "kinetic_energy": "O 93%", "motion": "turns SO₃ groups"}, {"frequency_cm-1": 272, "symmetry": "Bu (⊥ b)", "relative_intensity": 0, "raman_active": false, "kinetic_energy": "O 95%", "motion": "turns SO₃ groups"}, {"frequency_cm-1": 278, "symmetry": "Bg", "relative_intensity": null, "raman_active": true, "kinetic_energy": "O 74%, S 25%", "motion": "shifts SO₃ groups"}, {"frequency_cm-1": 281, "symmetry": "Ag", "relative_intensity": null, "raman_active": true, "kinetic_energy": "O 72%, S 25%", "motion": "shifts SO₃ groups"}, {"frequency_cm-1": 309, "symmetry": "Ag", "relative_intensity": null, "raman_active": true, "kinetic_energy": "O 88%", "motion": "turns SO₃ groups"}, {"frequency_cm-1": 311, "symmetry": "Bg", "relative_intensity": null, "raman_active": true, "kinetic_energy": "O 87%", "motion": "turns SO₃ groups"}, {"frequency_cm-1": 336, "symmetry": "Ag", "relative_intensity": null, "raman_active": true, "kinetic_energy": "O 86%", "motion": "turns SO₃ groups"}, {"frequency_cm-1": 355, "symmetry": "Bg", "relative_intensity": null, "raman_active": true, "kinetic_energy": "O 86%", "motion": "turns SO₃ groups"}, {"frequency_cm-1": 488, "symmetry": "Bu (⊥ b)", "relative_intensity": 9, "raman_active": false, "kinetic_energy": "O 84%, S 16%", "motion": "bends SO₃ groups"}, {"frequency_cm-1": 489, "symmetry": "Au (∥ b)", "relative_intensity": 0, "raman_active": false, "kinetic_energy": "O 86%", "motion": "bends SO₃ groups"}, {"frequency_cm-1": 500, "symmetry": "Bu (⊥ b)", "relative_intensity": 6, "raman_active": false, "kinetic_energy": "O 85%", "motion": "bends SO₃ groups"}, {"frequency_cm-1": 501, "symmetry": "Au (∥ b)", "relative_intensity": 6, "raman_active": false, "kinetic_energy": "O 85%", "motion": "bends SO₃ groups"}, {"frequency_cm-1": 522, "symmetry": "Ag", "relative_intensity": null, "raman_active": true, "kinetic_energy": "O 76%, S 23%", "motion": "bends SO₃ groups"}, {"frequency_cm-1": 523, "symmetry": "Bg", "relative_intensity": null, "raman_active": true, "kinetic_energy": "O 78%, S 22%", "motion": "bends SO₃ groups"}, {"frequency_cm-1": 528, "symmetry": "Ag", "relative_intensity": null, "raman_active": true, "kinetic_energy": "O 78%, S 22%", "motion": "bends SO₃ groups"}, {"frequency_cm-1": 534, "symmetry": "Bu (⊥ b)", "relative_intensity": 37, "raman_active": false, "kinetic_energy": "S 50%, O 50%", "motion": "bends SO₃ groups"}, {"frequency_cm-1": 534, "symmetry": "Bg", "relative_intensity": null, "raman_active": true, "kinetic_energy": "O 79%, S 21%", "motion": "bends SO₃ groups"}, {"frequency_cm-1": 553, "symmetry": "Au (∥ b)", "relative_intensity": 24, "raman_active": false, "kinetic_energy": "O 51%, S 48%", "motion": "bends SO₃ groups"}, {"frequency_cm-1": 675, "symmetry": "Bg", "relative_intensity": null, "raman_active": true, "kinetic_energy": "S 53%, O 47%", "motion": "bends SO₃ groups"}, {"frequency_cm-1": 676, "symmetry": "Ag", "relative_intensity": null, "raman_active": true, "kinetic_energy": "S 54%, O 46%", "motion": "bends SO₃ groups"}, {"frequency_cm-1": 953, "symmetry": "Bu (⊥ b)", "relative_intensity": 28, "raman_active": false, "kinetic_energy": "O 94%", "motion": "stretches S–O symmetrically"}, {"frequency_cm-1": 963, "symmetry": "Au (∥ b)", "relative_intensity": 23, "raman_active": false, "kinetic_energy": "O 93%", "motion": "stretches S–O symmetrically"}, {"frequency_cm-1": 1061, "symmetry": "Bg", "relative_intensity": null, "raman_active": true, "kinetic_energy": "O 78%, S 22%", "motion": "stretches S–O symmetrically"}, {"frequency_cm-1": 1063, "symmetry": "Ag", "relative_intensity": null, "raman_active": true, "kinetic_energy": "O 78%, S 22%", "motion": "stretches S–O symmetrically"}, {"frequency_cm-1": 1158, "symmetry": "Ag", "relative_intensity": null, "raman_active": true, "kinetic_energy": "O 56%, S 44%", "motion": "stretches S–O antisymmetrically"}, {"frequency_cm-1": 1169, "symmetry": "Bg", "relative_intensity": null, "raman_active": true, "kinetic_energy": "O 56%, S 44%", "motion": "stretches S–O antisymmetrically"}, {"frequency_cm-1": 1177, "symmetry": "Bu (⊥ b)", "relative_intensity": 83, "raman_active": false, "kinetic_energy": "O 57%, S 43%", "motion": "stretches S–O antisymmetrically"}, {"frequency_cm-1": 1180, "symmetry": "Au (∥ b)", "relative_intensity": 55, "raman_active": false, "kinetic_energy": "O 56%, S 44%", "motion": "stretches S–O antisymmetrically"}, {"frequency_cm-1": 1195, "symmetry": "Ag", "relative_intensity": null, "raman_active": true, "kinetic_energy": "O 56%, S 44%", "motion": "stretches S–O antisymmetrically"}, {"frequency_cm-1": 1200, "symmetry": "Bg", "relative_intensity": null, "raman_active": true, "kinetic_energy": "O 56%, S 44%", "motion": "stretches S–O antisymmetrically"}, {"frequency_cm-1": 1212, "symmetry": "Bu (⊥ b)", "relative_intensity": 100, "raman_active": false, "kinetic_energy": "O 57%, S 43%", "motion": "stretches S–O antisymmetrically"}, {"frequency_cm-1": 1256, "symmetry": "Au (∥ b)", "relative_intensity": 7, "raman_active": false, "kinetic_energy": "O 57%, S 43%", "motion": "stretches S–O antisymmetrically"}]}, "ground_state": {"method": "r²SCAN", "program": "dft", "energy_above_hull_meV_per_atom": 62, "magnetic_order": "none"}, "notes_on_the_results": {"notes": ["The second strongest line, at 1177 cm⁻¹, is 83% as strong as the strongest, so a small error could make them change places.", "The Born charges, as means over directions and each element's atoms, are 1.38 for Ag, 2.90 for S and −1.43 for O. A line's dipole needn't follow from the mean Born charges, since their principal values run from −2.53 to −0.76 for O."]}, "run_times": {"this_property": ["r²SCAN DFPT Γ-point phonons, permittivity and Born charges with their ground state (20 atoms, 36 k-points, further k-points of its own for the field's response): 84 s on 16 vCPUs (Intel Xeon)."]}}